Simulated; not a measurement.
{"formula": "Sc5Ru4Ge", "space_group": "P4/mmm", "property": "electric field gradients and quadrupole couplings", "method": {"name": "r²SCAN", "program": "dft", "known_error": "In our tests on 74 crystals, 83 quadrupole couplings of various elements lay typically 10% from the measured ones, and within 25% four times in five, though small ones can be far off."}, "notes": ["The gradients are for atoms at rest. Vzz is the tensor's principal value of largest size. A coupling is the size of eQVzz/h, for the isotope's tabulated quadrupole moment Q (Stone, IAEA, INDC(NDS)-0833, 2021). A site's number counts its element's sites in the structure's order."], "caution": "Some of these results are doubtful; see the notes after them.", "values": {"sites": {"Sc1": {"Vzz_1e21_V_per_m2": 0.39, "asymmetry": 0.0, "Vzz_axis": "along c (towards a neighbouring Sc)", "isotope": "45Sc", "quadrupole_coupling_size_MHz": 2.05, "highest_NQR_line_MHz": 0.44}, "Sc2": {"Vzz_1e21_V_per_m2": 0.46, "asymmetry": 0.0, "Vzz_axis": "along c (towards a neighbouring Sc)", "isotope": "45Sc", "quadrupole_coupling_size_MHz": 2.43, "highest_NQR_line_MHz": 0.521}, "Sc3": {"Vzz_1e21_V_per_m2": 0.34, "asymmetry": 0.0, "Vzz_axis": "along c", "isotope": "45Sc", "quadrupole_coupling_size_MHz": 1.79, "highest_NQR_line_MHz": 0.384}, "Ru1": {"Vzz_1e21_V_per_m2": -3.02, "asymmetry": 0.0, "isotope": "101Ru", "quadrupole_coupling_size_MHz": 33.6, "highest_NQR_line_MHz": 10.1}, "Ru2": {"Vzz_1e21_V_per_m2": 2.62, "asymmetry": 0.0, "isotope": "101Ru", "quadrupole_coupling_size_MHz": 29.1, "highest_NQR_line_MHz": 8.74}, "Ge": {"Vzz_1e21_V_per_m2": -3.88, "asymmetry": 0.0, "isotope": "73Ge", "quadrupole_coupling_size_MHz": 18.4, "highest_NQR_line_MHz": 3.06}}}, "structure": {"cell": {"a": 3.246, "c": 15.867}, "sites": [["Sc", "1a", 0, 0, 0], ["Sc", "2g", 0, 0, 0.1974], ["Sc", "2g", 0, 0, 0.392], ["Ru", "2h", 0.5, 0.5, 0.1012], ["Ru", "2h", 0.5, 0.5, 0.3027], ["Ge", "1d", 0.5, 0.5, 0.5]], "relaxed_in": "r²SCAN", "starting_structure": "a calculated one from the Open Quantum Materials Database"}, "ground_state": {"method": "r²SCAN", "program": "dft", "energy_above_hull_meV_per_atom": 25, "magnetic_order": "none"}, "notes_on_the_results": {"notes": ["At Sc1, a coarser mesh of k-points changes the gradient by 7%.", "At Ru1, Ru2 and Ge, a coarser mesh of k-points may change the gradient by up to a quarter, or by 0.04 × 10²¹ V/m² where it is small."]}, "run_times": {"this_property": ["r²SCAN single point with electric field gradients, 2 runs (10 atoms): 7 s (1,176 k-points) and 19 s (2,400 k-points) on 16 vCPUs (AMD EPYC)."]}}